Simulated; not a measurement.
{"subject": "A step of wet etching: the Si–O bond of Si(OH)₂F–OSiH₃, attacked in water by H₂F₃⁻, with 3 further water molecules", "context": "The cluster is a free molecule that stands for one site of SiO₂, with no lattice to hold it. The etchant is met in concentrated HF. Clusters and etchants are crossed systematically, so this needn't be a workable etch, and one step's rate isn't a film's etch rate.", "cluster_smiles": "O[Si:1](O)(F)[O:2][SiH3]", "etchant_smiles": "[F-:3].F.F", "numbered_atoms": "1 is the centre, 2 leaves it, and 3 or an atom like it attacks. Protons on N, O, S and halogens are free to move, so the names are of the starting forms.", "total_charge": -1, "method": {"search": "A learned potential (OrbMol-v2), with a correction for the solvent that we fitted to DFT, searched at random for the complexes, intermediates and saddles, with protons passing directly or by way of the other molecules. It kept only paths on which the named etchant breaks the named bond, though a water may bind the centre too, and which leave the cluster's other bonds whole. So an attack by another of the molecules, on another bond or on a capping group may be faster. Most of that search ran on a quicker network that we taught to copy the potential, which then refined the lowest. All structures are closed shells, so no path by way of radicals, or of the solid's own electrons and holes, was searched.", "structures_and_vibrations": "B3LYP-D4 in PySCF, in a C-PCM continuum of water with SMD's radii (but at least 2 Å for metals), then converged the lowest candidates, followed each saddle downhill to both its ends by relaxations in short steps, and gave the vibrations, by differences of its forces. Its basis is def2-SVP on H to F, and def2-TZVP on heavier atoms without the main groups' f functions, with diffuse functions on N, chalcogens and halogens. Every structure, vibration and energy here is from DFT or beyond. ", "energies": "Final energies are single points by PySCF, in the def2-TZVPD basis with density fitting, in SMD's continuum of water at 25 °C, with SMD18's radii for Br and I and at least 2 Å for each metal. Elements past Kr have def2's scalar-relativistic core potentials, and there is no other relativity, no spin–orbit coupling and no counterpoise correction. The second continuum is C-PCM, with 1.2 times the van der Waals radii (1.32 Å for H, and at least 2.4 Å for metals) and no surface tensions. The values in a vacuum are on the same structures. There most ions with two or more negative charges don't bind their last electrons, which only the basis holds in. CCSD(T) is a composite estimate of its basis limit in a vacuum, with ωB97M-V's solvation energy added: Hartree–Fock in quadruple zeta, MP2's correlation extrapolated from triple and quadruple zeta (both by PySCF), and Psi4's DLPNO-CCSD(T) less its local MP2 in triple zeta, with its normal cut-offs, but for a tight one on pairs and looser ones on triples. The bases are jun-cc-pV(n+d)Z for H, B to F and Al to Cl, cc-pwCVnZ for the d block, and aug-cc-pwCVnZ less its highest diffuse shell for the heavier p block, with core potentials from Cu on. The d block's outer cores and the heavier p block's d shells are correlated, and other cores are frozen. On 14 small reactions of ours, the local approximation was 0.014 eV (0.6% of their mean size) from canonical CCSD(T) on average, and at most 0.04 eV (3%), and bound every complex a little too weakly.", "charges_and_bond_orders": "Charges, Wiberg's bond orders (both in intrinsic atomic orbitals) and frontier levels are ωB97M-V's in SMD. Atoms are numbered by their lines in that point's own structure, and angles are in degrees.", "free_energies": "A free energy adds to each method's energy the zero-point and thermal terms of a rigid rotor and harmonic oscillator, with Grimme's free-rotor entropy for soft modes, at 1 mol/L. Each state is the lowest arrangement that was found for it, with no symmetry number or entropy of conformers, so values are for one bond. Changes of conformer and of hydrogen bonds, the moves of protons away from an intermediate's centre or within the reactants' and products' complexes, and a metal's uptake of water are all taken to be fast.", "barriers_and_rates": "The barrier is the largest rise in free energy along the path, from the separate reactants, their complex, or any intermediate that is reached before that rise's top. B3LYP-D4, with estimated thermal terms, judges which minima off the path are so reached. But where such a minimum seemed deep enough to raise the barrier, and its way in lay within about 30 kJ/mol of that top, ωB97M-V at 25 °C settles it for all methods. Every method's barrier is along the path that is lowest by ωB97M-V, which needn't be its own lowest. Rates are Eyring's, with no tunnelling or recrossing. The continuum is that of pure water at 25 °C at every temperature, which is a rough stand-in for a hot or concentrated bath, and its own entropy is counted in the energy. Bringing molecules together costs a gas's entropy here, so a barrier from the separate reactants probably grows too fast with temperature, by roughly 15 kJ/mol in 100 K, and these rates give no reliable activation energy."}, "known_errors": "These calculations missed their check against measurements, in every method. On 31 measured rates of molecules in water, ωB97M-V's barriers are 13 kJ/mol (17%) off on average, which is over a hundredfold in rate. It orders 49 of 53 clearly different pairs of molecules' rates rightly, but its differences are about as far off as the measured ones are large. Against 19 etch rates of Si, Ge and their compounds, each taken as one site's barrier, it's 27 kJ/mol (30%) off, and orders only 16 of 21 clear pairs rightly, so it doesn't predict selectivities. Its 22 activation energies are 30 kJ/mol (51%) too low on average. No molecule tested an oxidation, fluoride's attack on Si, or any bond of Si or Ge but Si–O, and nothing tested HfO₂, ZrO₂, a low-k film or any III–V compound but AlN. For Si–O bonds, ωB97M-V's barriers are 13 kJ/mol (19%) too high on average for four methylsiloxanes with H₃O⁺ and OH⁻, but 30 (30%) too low against six etch rates of silica. In our own tests, three new searches in place of the one, with an earlier and less thorough way of following them up, moved 102 barriers by 4 kJ/mol (6%) on average, 13 of them by over 10, and by at most 26. Converging and vibrating the structures again in a triple-zeta basis on every atom moved 21 smaller cases' barriers by 1.2 kJ/mol (1.4%) on average, and by at most 4. The forces leave out the grid's response. Adding it, on a finer grid, moved 34 structures' free energies by 0.3 kJ/mol on average (0.4% of a typical barrier), and by at most 3.", "separate_reactants": {"about": "The zero of every level is the cluster alone at 1 mol/L, and the etchant together with its waters at 1 mol/L, each in the continuum.", "cluster": {"centre": "Si2", "centre's_charge": 2.03, "centre's_neighbours": [{"atoms": "Si2–O5", "group": "O(Si), which leaves", "length_ang": 1.601, "bond_order": 0.75, "charge": -1.02, "hydrogen_bonds_accepted": 0}, {"atoms": "Si2–O1", "group": "OH", "length_ang": 1.622, "bond_order": 0.77, "charge": -0.91, "hydrogen_bonds_accepted": 0, "angle_from_the_leaving_atom": 113}, {"atoms": "Si2–O3", "group": "OH", "length_ang": 1.62, "bond_order": 0.77, "charge": -0.91, "hydrogen_bonds_accepted": 0, "angle_from_the_leaving_atom": 109}, {"atoms": "Si2–F4", "group": "F", "length_ang": 1.611, "bond_order": 0.62, "charge": -0.59, "hydrogen_bonds_accepted": 0, "angle_from_the_leaving_atom": 107}], "highest_filled_eV": -11.373, "lowest_empty_eV": 0.613, "imaginary_modes_counted_as_real_per_cm": ["38i"]}, "etchant_with_its_waters": {"molecules": "HF₂⁻ + HF + 3 H₂O", "highest_filled_eV": -11.493}}, "mechanism": "associative: the centre takes a new group, and the bond breaks afterwards", "lowest_path_found": [{"point": "the reactants' complex", "molecules": "Si₂H₅O₃F + 2 F⁻ + HF + H₃O⁺ + 2 H₂O", "free_energy_at_25_C_kJ_per_mol": {"PBE0-D3(BJ)": 5.2, "r²SCAN-D4": -5.2, "LC-ωPBE-D3(BJ)": 14.2, "ωB97M-V in C-PCM": 24.9}, "energy_without_thermal_terms_by_ωB97M-V_kJ_per_mol": -52.6, "centre": "Si2", "centre's_charge": 1.99, "centre's_neighbours": [{"atoms": "Si2–O5", "group": "O(Si), which leaves", "length_ang": 1.613, "bond_order": 0.73, "charge": -1.02, "hydrogen_bonds_accepted": 0}, {"atoms": "Si2–O1", "group": "OH", "length_ang": 1.612, "bond_order": 0.81, "charge": -0.95, "hydrogen_bonds_accepted": 0, "angle_from_the_leaving_atom": 113}, {"atoms": "Si2–O3", "group": "OH", "length_ang": 1.624, "bond_order": 0.76, "charge": -0.92, "hydrogen_bonds_accepted": 1, "angle_from_the_leaving_atom": 108}, {"atoms": "Si2–F4", "group": "F", "length_ang": 1.613, "bond_order": 0.62, "charge": -0.59, "hydrogen_bonds_accepted": 0, "angle_from_the_leaving_atom": 106}]}, {"point": "saddle 1", "what": "Between the two ends of its descents, Si2–F9 forms.", "unstable_mode_per_cm": "187i", "that_mode_mostly_changes": ["Si2–F9"], "free_energy_at_25_C_kJ_per_mol": {"ωB97M-V": 31.8, "PBE0-D3(BJ)": 36.5, "r²SCAN-D4": 22.6, "LC-ωPBE-D3(BJ)": 41.1, "ωB97M-V in C-PCM": 41.3}, "energy_without_thermal_terms_by_ωB97M-V_kJ_per_mol": -45.5, "centre": "Si2", "centre's_charge": 1.96, "centre's_neighbours": [{"atoms": "Si2–O5", "group": "O(Si), which leaves", "length_ang": 1.629, "bond_order": 0.72, "charge": -1.02, "hydrogen_bonds_accepted": 0}, {"atoms": "Si2–O1", "group": "OH", "length_ang": 1.627, "bond_order": 0.78, "charge": -0.92, "hydrogen_bonds_accepted": 0, "angle_from_the_leaving_atom": 117}, {"atoms": "Si2–O3", "group": "OH", "length_ang": 1.652, "bond_order": 0.72, "charge": -0.89, "hydrogen_bonds_accepted": 1, "angle_from_the_leaving_atom": 118}, {"atoms": "Si2–F4", "group": "F", "length_ang": 1.64, "bond_order": 0.56, "charge": -0.62, "hydrogen_bonds_accepted": 0, "angle_from_the_leaving_atom": 98}, {"atoms": "Si2–F9", "group": "F", "length_ang": 2.261, "bond_order": 0.18, "charge": -0.64, "hydrogen_bonds_accepted": 1, "angle_from_the_leaving_atom": 81}]}, {"point": "intermediate 1", "what": "an adduct", "molecules": "Si₂H₅O₃F₂⁻ + 2 HF + 3 H₂O", "free_energy_at_25_C_kJ_per_mol": {"ωB97M-V": 5.2, "PBE0-D3(BJ)": 9.6, "r²SCAN-D4": -2.3, "LC-ωPBE-D3(BJ)": 12.1, "ωB97M-V in C-PCM": 15.6}, "energy_without_thermal_terms_by_ωB97M-V_kJ_per_mol": -72.1, "centre": "Si2", "centre's_charge": 1.95, "centre's_neighbours": [{"atoms": "Si2–O5", "group": "O(Si), which leaves", "length_ang": 1.664, "bond_order": 0.67, "charge": -1.03, "hydrogen_bonds_accepted": 0}, {"atoms": "Si2–O1", "group": "OH", "length_ang": 1.67, "bond_order": 0.72, "charge": -0.92, "hydrogen_bonds_accepted": 0, "angle_from_the_leaving_atom": 120}, {"atoms": "Si2–O3", "group": "OH", "length_ang": 1.687, "bond_order": 0.67, "charge": -0.88, "hydrogen_bonds_accepted": 1, "angle_from_the_leaving_atom": 118}, {"atoms": "Si2–F4", "group": "F", "length_ang": 1.738, "bond_order": 0.47, "charge": -0.65, "hydrogen_bonds_accepted": 0, "angle_from_the_leaving_atom": 92}, {"atoms": "Si2–F9", "group": "F", "length_ang": 1.721, "bond_order": 0.46, "charge": -0.62, "hydrogen_bonds_accepted": 1, "angle_from_the_leaving_atom": 90}]}, {"point": "saddle 2", "what": "Between the two ends of its descents, Si2–O5 breaks, H14 moves from F7 to F9 and H24 moves from O10 to O5.", "unstable_mode_per_cm": "152i", "that_mode_mostly_changes": ["Si2–O5"], "free_energy_at_25_C_kJ_per_mol": {"ωB97M-V": 28.8, "PBE0-D3(BJ)": 35.9, "r²SCAN-D4": 23.6, "LC-ωPBE-D3(BJ)": 38.7, "ωB97M-V in C-PCM": 34.5}, "energy_without_thermal_terms_by_ωB97M-V_kJ_per_mol": -40.3, "centre": "Si2", "centre's_charge": 2.0, "centre's_neighbours": [{"atoms": "Si2–O5", "group": "OH(Si), which leaves", "length_ang": 2.214, "bond_order": 0.23, "charge": -0.88, "hydrogen_bonds_accepted": 0}, {"atoms": "Si2–O1", "group": "OH", "length_ang": 1.625, "bond_order": 0.77, "charge": -0.91, "hydrogen_bonds_accepted": 1, "angle_from_the_leaving_atom": 86}, {"atoms": "Si2–O3", "group": "OH", "length_ang": 1.635, "bond_order": 0.76, "charge": -0.91, "hydrogen_bonds_accepted": 0, "angle_from_the_leaving_atom": 84}, {"atoms": "Si2–F4", "group": "F", "length_ang": 1.638, "bond_order": 0.57, "charge": -0.62, "hydrogen_bonds_accepted": 0, "angle_from_the_leaving_atom": 176}, {"atoms": "Si2–F8", "group": "F", "length_ang": 1.618, "bond_order": 0.6, "charge": -0.58, "hydrogen_bonds_accepted": 0, "angle_from_the_leaving_atom": 81}], "other_changing_bonds": [{"atoms": "O5–H24", "length_ang": 1.031, "bond_order": 0.64}, {"atoms": "F7–H14", "length_ang": 1.172, "bond_order": 0.38}, {"atoms": "F9–H14", "length_ang": 1.113, "bond_order": 0.44}, {"atoms": "O10–H24", "length_ang": 1.524, "bond_order": 0.19}]}, {"point": "the products' complex", "molecules": "SiH₂O₂F₂ + SiH₄O + HF₂⁻ + 3 H₂O", "free_energy_at_25_C_kJ_per_mol": {"ωB97M-V": 7.4, "PBE0-D3(BJ)": 5.9, "r²SCAN-D4": -2.4, "LC-ωPBE-D3(BJ)": 15.9, "ωB97M-V in C-PCM": 11.8}, "energy_without_thermal_terms_by_ωB97M-V_kJ_per_mol": -64.8, "centre": "Si2", "centre's_charge": 2.05, "centre's_neighbours": [{"atoms": "Si2–O5", "group": "OH(Si), which leaves", "length_ang": 3.529, "bond_order": 0, "charge": -0.9, "hydrogen_bonds_accepted": 1}, {"atoms": "Si2–O1", "group": "OH", "length_ang": 1.598, "bond_order": 0.84, "charge": -0.94, "hydrogen_bonds_accepted": 0}, {"atoms": "Si2–O3", "group": "OH", "length_ang": 1.614, "bond_order": 0.78, "charge": -0.91, "hydrogen_bonds_accepted": 1}, {"atoms": "Si2–F4", "group": "F", "length_ang": 1.602, "bond_order": 0.63, "charge": -0.58, "hydrogen_bonds_accepted": 0}, {"atoms": "Si2–F8", "group": "F", "length_ang": 1.602, "bond_order": 0.63, "charge": -0.58, "hydrogen_bonds_accepted": 0}]}], "barrier": {"at_25_C_kJ_per_mol": {"ωB97M-V": 31.8, "PBE0-D3(BJ)": 36.5, "r²SCAN-D4": 28.8, "LC-ωPBE-D3(BJ)": 41.1, "ωB97M-V in C-PCM": 41.3}, "range_over_the_methods_kJ_per_mol": 12.5, "that_range_as_percent_of_ωB97M-V's_barrier": 39, "by_ωB97M-V_it_runs": "from the separate reactants to saddle 1", "its_parts_by_ωB97M-V_kJ_per_mol": {"energy_in_a_vacuum": -85.0, "the_continuum": 39.5, "zero_point_energy": 15.7, "thermal_enthalpy": -4.5, "minus_T_times_entropy": 66.1}, "the_same_rise_by_the_structures'_B3LYP-D4_kJ_per_mol": 40.0}, "rates": [{"celsius": 25, "barrier_by_ωB97M-V_kJ_per_mol": 31.8, "log10_of_the_rate_per_second_with_1_mol_per_L_of_etchant": {"ωB97M-V": 7.2, "PBE0-D3(BJ)": 6.4, "r²SCAN-D4": 7.7, "LC-ωPBE-D3(BJ)": 5.6, "ωB97M-V in C-PCM": 5.6}, "log10_of_the_dilute_rate_constant_from_the_separate_reactants_by_ωB97M-V_L_per_mol_s": 7.2}, {"celsius": 80, "barrier_by_ωB97M-V_kJ_per_mol": 43.8, "log10_of_the_rate_per_second_with_1_mol_per_L_of_etchant": {"ωB97M-V": 6.4, "PBE0-D3(BJ)": 5.7, "r²SCAN-D4": 7.8, "LC-ωPBE-D3(BJ)": 5.0, "ωB97M-V in C-PCM": 5.0}}], "net_reaction": {"about": "That bond's reaction with the neutral reagent, between separate molecules in the continuum with no explicit water, each at 1 mol/L but for water, which is pure. Against eight measured equilibria, ωB97M-V's net reactions are 28 kJ/mol (109%) too favourable for the four in which HF replaces a borate's OH, and 6 (47%) off on average for the rest. Against the NBS tables (Wagman et al., J. Phys. Chem. Ref. Data 11, Suppl. 2, 1982), ωB97M-V in SMD hydrates a lone HF 14 kJ/mol (43%) too weakly, and a water 4 kJ/mol (16%) too strongly, which by itself makes the side with HF too high.", "smiles": "F + O[Si](O)(F)O[SiH3] >> O[SiH3] + O[Si](O)(F)F", "free_energy_at_25_C_kJ_per_mol": {"ωB97M-V": -25.3, "PBE0-D3(BJ)": -23.9, "r²SCAN-D4": -28.9, "LC-ωPBE-D3(BJ)": -22.0, "CCSD(T)": -24.2, "ωB97M-V in C-PCM": -21.9}, "energy_without_thermal_terms_by_ωB97M-V_kJ_per_mol": -19.7}, "other_saddles_or_held_points": {"about": "These are the structures' own B3LYP-D4 energies, with no thermal terms, above the reactants' complex. None is on the paths above.", "list": [{"between": ["the products' complex", "an adduct"], "is_a_saddle": true, "energy_kJ_per_mol": 38.4, "changing_bonds_ang": ["Si–O 2.19", "F–H 1.20", "F–H 1.09"]}]}, "starts_in_the_search": 9326, "series": ["Si–OSiH₃, with OH or F on the centre, in which what changes is the number of F groups on the centre", "Si(OH)₂F–OSiH₃ with each etchant"], "structures_ang": {"the separate cluster": ["O -0.941 -0.602 2.108", "Si -0.196 0.343 1.020", "O 1.367 0.497 1.417", "F -0.907 1.789 1.046", "O -0.298 -0.211 -0.478", "Si 0.208 -0.415 -2.037", "H -1.900 -0.738 2.070", "H 1.624 0.772 2.311", "H -0.472 0.583 -2.893", "H -0.159 -1.785 -2.459", "H 1.676 -0.231 -2.105"], "the reactants' complex": ["O -1.546 -1.880 -0.027", "Si -1.939 -0.379 -0.465", "O -1.359 0.778 0.517", "F -3.551 -0.350 -0.433", "O -1.509 -0.024 -1.978", "Si -0.942 1.005 -3.133", "F -1.255 0.233 2.952", "F 2.325 1.259 2.162", "F 0.818 -2.220 0.825", "O 0.901 -0.789 2.835", "O 1.991 -0.781 -1.019", "O 1.251 1.479 0.083", "H -0.611 -2.056 0.308", "H -1.363 0.594 1.521", "H 0.373 0.512 -3.602", "H -0.797 2.367 -2.568", "H -1.904 1.023 -4.258", "H 1.808 1.400 1.148", "H 0.284 1.331 0.250", "H 0.888 -1.403 2.000", "H 1.524 -0.031 2.630", "H 1.589 -0.990 -1.876", "H 1.564 -1.397 -0.365", "H 1.547 0.659 -0.428", "H -0.087 -0.341 2.920"], "saddle 1": ["O 1.649 0.469 1.035", "Si 0.443 1.554 0.930", "O -1.121 1.023 0.984", "F 0.508 2.121 2.468", "O 0.754 2.949 0.147", "Si 0.937 3.497 -1.401", "F 1.846 -2.042 0.050", "F 0.846 -2.905 1.968", "F 0.179 0.842 -1.200", "O -2.112 -2.399 -0.652", "O -1.616 -1.634 1.901", "O 0.093 -1.515 -1.660", "H 1.689 -0.359 0.509", "H -1.453 0.774 0.106", "H 2.017 2.785 -2.120", "H -0.331 3.439 -2.163", "H 1.330 4.922 -1.265", "H 0.811 -1.840 -1.018", "H -0.798 -1.868 -1.304", "H -2.023 -2.130 0.303", "H -2.895 -1.932 -0.983", "H -1.415 -0.689 1.736", "H -0.742 -2.063 2.015", "H 1.306 -2.540 1.117", "H 0.098 -0.460 -1.504"], "intermediate 1": ["O 3.237 1.374 0.608", "Si 1.626 0.956 0.743", "O 1.025 0.142 2.092", "F 1.261 2.481 1.494", "O 0.575 1.264 -0.509", "Si -0.440 2.499 -0.889", "F -0.243 -3.619 0.275", "F -2.625 -0.405 0.358", "F 2.011 -0.574 0.055", "O -1.783 -0.935 -2.168", "O -1.065 -1.526 1.771", "O 0.487 -2.157 -1.445", "H 3.430 2.261 0.945", "H 0.730 0.742 2.793", "H -1.446 2.738 0.174", "H 0.307 3.756 -1.144", "H -1.148 2.110 -2.135", "H 0.088 -2.986 -0.519", "H 1.047 -1.497 -0.973", "H -2.149 -0.678 -1.292", "H -1.655 -0.098 -2.643", "H -0.259 -0.953 1.887", "H -0.759 -2.339 1.304", "H -1.931 -0.893 0.982", "H -0.322 -1.661 -1.761"], "saddle 2": ["O 0.384 -0.598 -1.549", "Si -1.222 -0.807 -1.422", "O -1.938 -1.519 -0.137", "F -1.346 -2.104 -2.416", "O -1.189 0.971 -0.103", "Si -1.527 2.544 -0.544", "F 1.808 1.454 -0.965", "F -2.136 0.195 -2.304", "F 2.362 1.770 1.229", "O 0.126 0.546 2.046", "O 1.949 -2.542 -0.324", "O 0.704 -2.127 2.094", "H 0.852 0.238 -1.261", "H 2.103 1.625 0.156", "H -0.892 2.863 -1.841", "H -2.994 2.715 -0.657", "H -0.996 3.432 0.516", "H 0.991 0.986 1.874", "H 2.873 -2.249 -0.318", "H -2.105 -0.963 0.637", "H 1.467 -1.860 -0.846", "H 0.328 -0.424 2.078", "H -0.116 -2.642 2.046", "H -0.659 0.813 0.767", "H 1.171 -2.317 1.242"], "the products' complex": ["O 1.483 0.642 -1.548", "Si 0.087 0.356 -2.273", "O -1.207 0.303 -1.310", "F 0.084 -1.020 -3.094", "O -0.824 1.787 0.822", "Si -0.040 3.242 0.660", "F 0.130 0.052 2.427", "F -0.089 1.473 -3.408", "F -1.451 -1.639 2.578", "O 0.926 -3.068 -0.339", "O -1.688 -2.258 -0.105", "O 1.961 -0.702 0.599", "H 1.700 0.146 -0.680", "H -0.738 -0.882 2.531", "H -0.641 4.264 1.552", "H 1.399 3.093 0.986", "H -0.207 3.658 -0.752", "H -0.037 -2.831 -0.310", "H -1.691 -2.063 0.855", "H -1.159 0.872 -0.483", "H -1.636 -1.380 -0.533", "H 1.134 -3.151 -1.282", "H 1.326 -0.427 1.301", "H -0.470 1.130 1.496", "H 1.647 -1.596 0.309"]}, "run_times": ["search by a learned potential (OrbMol-v2) plus a model of solvation (25 atoms): 592 s on 32 vCPUs (AMD EPYC).", "convergence of saddles, with the descents to their ends, by B3LYP-D4 in C-PCM water, in PySCF, 4 runs (25 atoms): 642 to 1,518 s each on 8 vCPUs (AMD EPYC).", "relaxation of the lowest candidates by B3LYP-D4 in C-PCM water, in PySCF, 3 runs (25 atoms): 388 to 702 s each on 8 vCPUs (AMD EPYC).", "vibrations by B3LYP-D4 in C-PCM water, in PySCF, 5 runs (25 atoms): 702 to 1,067 s each on 16 vCPUs (Intel Xeon).", "search by a learned potential (OrbMol-v2) plus a model of solvation, 2 runs (11 to 14 atoms): 97 to 416 s each on 16 vCPUs (AMD EPYC).", "relaxation of the lowest candidates by B3LYP-D4 in C-PCM water, in PySCF, 5 runs (2 to 14 atoms): 12 to 236 s each on 4 vCPUs (AMD EPYC).", "vibrations by B3LYP-D4 in C-PCM water, in PySCF, 5 runs (2 to 14 atoms): 7 to 245 s each on 4 vCPUs (AMD EPYC).", "search by a learned potential (OrbMol-v2) plus a model of solvation, 3 runs (2 to 7 atoms): 11 to 118 s each on 4 vCPUs (AMD EPYC).", "def2-TZVPD single points in PySCF, in four functionals in SMD water, and in ωB97M-V also in C-PCM and a vacuum, 10 runs (2 to 25 atoms): 11 to 942 s each on 4 vCPUs (AMD EPYC, Intel Xeon)."]}